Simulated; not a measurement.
{"formula": "Ag2HgSiO4", "space_group": "Fmm2", "property": "refractive index and optical absorption", "method": {"name": "r²SCAN by independent particles, moved to HSE06's gap, without excitons, local fields, phonons or spin–orbit coupling", "program": "dft", "known_error": "In our tests on 54 crystals with direct gaps over 1.2 eV, it missed the refractive index measured below the gap by 3% on average, while Abbe numbers were about a quarter too high, and absorption near the edge was often only half the measured."}, "notes": ["The onsets share the error of HSE06's gap. In our tests on 80 compounds of Cu or Ag, HSE06 missed the measured gap by 0.35 eV on average, and was usually too narrow.", "The remaining notes are on the crystal's structure and ground state.", "r²SCAN puts Cu's and Ag's filled d levels too high, so such a compound's gap is typically 0.8 to 1.5 eV too narrow, and can close."], "caution": "Some of these results are doubtful; see the notes after them.", "values": {"refractive_index_at_long_wavelengths": 2.1, "electronic_permittivity": 4.42, "refractive_index_at_589_nm": 2.17, "refractive_index_at_589_nm_by_polarisation": {"along a": 2.1, "along b": 2.13, "along c": 2.26}, "birefringence_at_long_wavelengths": 0.114, "birefringence_at_589_nm": 0.155, "abbe_number": null, "onset_of_direct_absorption_at_1_per_μm_eV": 1.53, "onset_above_band_gap_eV": 0.37, "onset_of_direct_absorption_at_10_per_μm_eV": 3.73, "direct_absorption_at_589_nm_per_μm": 3.5, "efficiency_of_an_ideal_solar_cell_0.5_μm_thick_by_direct_absorption_percent": 21.2}, "structure": {"cell": {"a": 6.554, "b": 6.69, "c": 10.486}, "sites": [["Ag", "8b", 0.25, 0.25, 0], ["Hg", "4a", 0, 0, 0.2172], ["Si", "4a", 0, 0, 0.7628], ["O", "8c", 0, 0.1924, 0.6644], ["O", "8d", 0.2049, 0, 0.8502]], "relaxed_in": "r²SCAN", "starting_structure": "a calculated one from the Alexandria database"}, "ground_state": {"method": "r²SCAN", "program": "dft", "energy_above_hull_meV_per_atom": 81, "magnetic_order": "none"}, "notes_on_the_results": {"notes": ["Every transition is moved up by 1.11 eV, which makes the least direct gap 1.51 eV, as in HSE06. The band gap in HSE06 is 1.15 eV, and without phonons nothing is absorbed between the two.", "The transition across r²SCAN's least direct gap, at Γ, is weak: its Kane energy 2|p|²/m is 0.28 eV, as a mean over polarisations (0.00 along a, 0.83 along b and 0.00 along c). The first transition at that point whose mean Kane energy is 1 eV or more lies 2.44 eV higher.", "Some polarisation reaches 1 per μm at 1.51 eV, and at 1.84 eV all of them do, a spread of 0.33 eV. By axis, it is first reached at 1.70 eV along a, 1.51 eV along b and 1.84 eV along c.", "Light of 589 nm lies above the direct gap, so the index there is the real part of a complex one, which we haven't tested and which can change fast with the wavelength. The mean index rises by 0.0043 from 656 to 486 nm, for an Abbe number of 268.7, which doesn't count, since the crystal absorbs at or near those wavelengths.", "Sunlight (AM1.5G) offers 42.3 mA/cm² above the band gap of 1.15 eV, of which a film 500 nm thick on a mirror, with no reflection at its front, absorbs 27.1 by direct transitions. With only the radiative loss of a perfect absorber with that gap, a film's efficiency would be 21.2%. With so indirect a gap a real film also absorbs with a phonon's help, as silicon does, and could be far more efficient. That is as uncertain as the absorption near the edge.", "The shift exceeds the gap that it corrects, so the strength of the absorption near the edge is uncertain. If p, d or f levels of Hg form a band edge, spin–orbit coupling mixes them, which can brighten a weak or forbidden transition, though not one that parity forbids, and can shrink the spread between polarisations.", "Spin–orbit coupling, which is left out, narrows the band gap by 0.06 eV, but hardly changes the least direct one."]}, "run_times": {"this_property": ["HSE06 single point with band energies (8 atoms, 128 k-points, bands at 1 k-point): 16 s on 16 vCPUs (AMD EPYC).", "r²SCAN single point with independent-particle optics, 2 runs (8 atoms, 600 k-points): 21 s (1 k-point for the optics, 10 empty bands) and 2.5 min (26 empty bands) on 4 vCPUs (AMD EPYC).", "Together these used 16 vCPU-minutes."]}}